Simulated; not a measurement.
{"material": "amorphous SiO₂/largely crystalline HfO₂ with an oxide layer of 75% Ta and 25% Lu", "family": "dipole layers between amorphous silica and largely crystalline hafnia", "design": {"dopant": "Lu", "codopant": "Ta", "share": 75}, "added_cations_1e14_per_cm2": {"Lu": 1.81, "Ta": 5.44}, "method": "Learned potentials made this structure. NEP89 quenched the two films, and PET-MAD relaxed them, and then, with every mass set to 25 u, melted the middle of the stack at 5000 K, held it at 3200 K for 4.5 ps, cooled it to 1400 K in 9 ps and then to 100 K, and relaxed it. r²SCAN at 500 eV (PAW, Γ point, dipole correction) then relaxed it for up to 12 steps, towards 0.12 eV/Å. Atoms tagged 0 stayed where the potentials put them, and those tagged 2 moved as one body. The undoped stacks' and crystalline oxides' values were calculated beforehand in the DFT code, with the same PAW files. A threshold shift is the vacuum step of a blank, which is the same stack with a layer of HfO₂, less this stack's.", "check_against_measurements": "This method missed its check: for six elements, differences between mean shifts were 0.32 V off, where 0.25 was allowed and predicting no change gives 0.44. That supports a large change's direction, and not its size. The other quantities are unchecked. No measured shift was compared for Lu.", "limits": "There is no silicon channel, gate metal or fixed charge, and the layer was put at the interface by hand. The potentials have no explicit long-range electrostatics. PET-MAD's energies favour large dipoles more than r²SCAN's do, so it probably exaggerates differences between layers. The slab's free faces can set its gap. The melt's height is fixed by an assumed volume for each oxide, which the added thickness mostly repeats.", "note": "This is one small glass. Its step scatters from glass to glass by 0.6 to 1.2 V, depending on the layer, so only the mean of many is a prediction. A state's shares are as the DFT code divides it among the atoms, and another division would give other shares.", "zero_of_the_shifts": "The blank only adds HfO₂ to HfO₂, which should shift nothing, yet its vacuum step lies 0.26 ± 0.05 V from that of the stack with no layer, for an unknown cause. So the zero of these shifts is unsure by about that much, and those from the blank were mostly more negative than the measured ones.", "threshold_shift_of_all_cells_V": {"mean": 0.035, "standard_error": 0.078, "cells": 127, "mean_from_the_stack_with_no_layer": 0.296}, "r2SCAN": {"vacuum_step_hafnia_less_silica_eV": -0.568, "slab_gap_eV": 4.071, "highest_filled_state_shares": {"O": 0.95, "Si": 0.0, "Hf": 0.05, "Lu": 0.0, "Ta": 0.0}, "lowest_empty_state_shares": {"O": 0.34, "Si": 0.01, "Hf": 0.05, "Lu": 0.02, "Ta": 0.58}, "threshold_shift_V": 0.114, "largest_force_left_eV_per_angstrom": 0.085, "dopants": {"Lu": {"effective_coordination_number": 5.79, "oxygen_bond_angstrom": 2.254, "share_of_its_oxygens_on_Si": 0.67, "share_of_its_oxygens_on_Hf": 0.42}, "Ta": {"effective_coordination_number": 4.79, "oxygen_bond_angstrom": 1.925, "share_of_its_oxygens_on_Si": 0.27, "share_of_its_oxygens_on_Hf": 0.65}}, "Si_O_Si_bridges": 39, "oxygens_on_one_Si": 17, "O_O_bonds": 0}, "structure_from_the_learned_potentials": {"cell_angstrom": [10.5, 10.5, 30.0], "elements": "O O Si Si Si O O O Si O O Si O O Si O Si O Si Si O O O O O Si O Si O O O O Si O Si Si O O Si O O O O Si O O O O O O Si O O Si O O O O O O Si O Si O Si Si O O O Si Si O O O O O O O Hf O O Hf O Hf O Hf Hf O Hf O Hf Hf O O Hf O O O Hf O O O O O O Hf O O Hf O O Hf O O Hf O Hf O Hf O Hf Hf Hf O Hf O Hf O O O Hf O O O O O O O O O Hf O O Hf O O O Lu Ta O O O O Ta Ta Ta O O O O O Lu O O O O Ta O Ta O", "tags": "11100011100110011011101000011110000000100010011110101111001111101011100022111121112122111221121122212221122111211111211112212211121212112211111211111111111111111111111111", "positions_angstrom": [[3.701, 0.606, 10.355], [0.04, 9.77, 12.536], [2.348, 7.716, 10.409], [5.177, 0.056, 6.963], [10.236, 8.836, 7.349], [8.065, 0.122, 8.662], [9.027, 2.038, 14.945], [2.398, 9.055, 9.481], [7.576, 0.633, 11.964], [1.141, 4.42, 7.742], [4.697, 5.555, 5.782], [9.926, 0.789, 15.38], [9.103, 0.536, 10.939], [2.021, 5.082, 5.378], [1.091, 3.98, 6.176], [1.656, 7.949, 11.841], [9.618, 5.09, 15.886], [6.965, 6.523, 6.926], [8.912, 9.819, 9.716], [4.71, 3.959, 9.318], [1.514, 6.517, 9.652], [5.476, 10.496, 8.526], [8.237, 6.606, 9.367], [4.266, 1.364, 6.564], [8.49, 2.088, 6.933], [3.159, 6.142, 5.908], [2.283, 10.496, 5.592], [5.179, 0.958, 9.785], [8.771, 4.672, 14.523], [1.055, 0.61, 10.387], [3.862, 7.258, 10.721], [9.384, 10.019, 6.553], [2.674, 8.983, 6.106], [4.204, 9.258, 6.684], [2.622, 1.268, 6.576], [8.585, 3.684, 6.589], [8.774, 4.814, 7.77], [2.877, 6.382, 7.495], [2.36, 0.179, 9.551], [6.706, 0.15, 6.357], [2.934, 7.616, 5.224], [1.292, 8.655, 6.938], [2.568, 10.21, 12.98], [8.154, 0.487, 7.084], [1.854, 2.555, 5.998], [7.95, 8.814, 10.465], [3.165, 4.452, 9.265], [9.888, 1.015, 17.017], [6.061, 3.655, 13.261], [9.471, 7.399, 7.156], [4.748, 3.982, 12.361], [7.084, 4.106, 5.999], [6.305, 6.763, 11.082], [0.159, 0.69, 11.706], [6.329, 0.818, 10.931], [5.121, 7.888, 13.139], [10.009, 3.853, 5.743], [5.543, 4.683, 8.146], [2.952, 9.332, 17.182], [8.762, 6.926, 12.054], [7.829, 7.201, 10.804], [3.639, 2.847, 12.605], [1.498, 9.036, 13.036], [2.164, 1.002, 8.136], [4.919, 6.895, 11.892], [2.068, 5.464, 8.559], [0.642, 1.872, 12.628], [5.018, 2.396, 9.086], [5.249, 4.156, 10.823], [8.352, 6.4, 7.788], [6.032, 5.204, 6.672], [10.206, 9.215, 8.929], [9.271, 3.424, 23.131], [1.765, 10.284, 22.512], [6.952, 3.818, 18.397], [6.386, 0.434, 16.147], [2.001, 10.278, 19.404], [9.033, 9.92, 15.19], [3.207, 8.684, 22.961], [9.895, 6.79, 19.169], [9.684, 3.5, 19.13], [0.494, 0.156, 20.916], [9.849, 8.768, 24.776], [5.713, 3.828, 21.667], [1.795, 1.689, 24.437], [2.976, 1.648, 22.774], [3.499, 2.129, 19.344], [4.962, 5.792, 21.915], [2.433, 1.623, 13.697], [4.024, 3.466, 22.927], [8.582, 1.505, 22.927], [0.959, 6.922, 20.598], [4.448, 7.009, 19.622], [6.706, 4.84, 23.672], [5.797, 0.056, 21.827], [2.698, 8.357, 21.061], [9.662, 7.118, 22.89], [7.108, 7.831, 24.702], [5.833, 6.704, 23.751], [4.454, 1.434, 21.032], [9.776, 10.259, 22.636], [1.4, 3.64, 22.638], [1.876, 8.736, 24.591], [6.782, 2.024, 22.02], [0.035, 3.768, 16.381], [0.522, 7.01, 24.351], [1.619, 6.9, 22.652], [1.975, 1.862, 20.865], [5.999, 7.512, 20.755], [2.296, 5.298, 20.833], [1.788, 5.115, 24.66], [3.467, 8.764, 19.252], [8.608, 5.109, 17.142], [6.896, 2.954, 15.892], [8.53, 5.206, 19.377], [7.402, 6.97, 19.435], [8.615, 5.328, 22.892], [3.333, 7.138, 15.315], [0.622, 3.514, 20.614], [5.193, 9.389, 20.154], [3.33, 5.408, 18.921], [2.919, 5.261, 22.952], [0.407, 3.472, 24.332], [10.5, 6.357, 15.592], [8.278, 8.627, 23.297], [9.791, 1.507, 24.619], [8.848, 8.532, 19.502], [10.056, 5.228, 21.104], [7.617, 9.164, 21.013], [7.275, 10.421, 23.295], [5.224, 7.073, 14.944], [9.812, 5.298, 24.672], [5.412, 8.683, 16.266], [5.292, 8.476, 22.514], [7.334, 6.971, 22.307], [4.025, 3.313, 17.347], [3.837, 6.851, 24.012], [4.203, 0.108, 23.199], [0.992, 8.298, 14.363], [7.498, 4.624, 21.064], [1.623, 7.365, 16.203], [4.523, 3.83, 19.941], [4.934, 5.774, 17.672], [0.583, 10.357, 24.225], [2.225, 5.353, 17.042], [3.781, 0.892, 15.146], [1.985, 3.653, 18.981], [9.051, 8.315, 13.558], [7.377, 9.331, 16.085], [4.406, 5.549, 12.723], [10.025, 10.386, 19.116], [10.476, 8.657, 20.806], [1.999, 1.638, 17.534], [7.635, 3.204, 14.165], [1.946, 3.478, 16.747], [0.936, 10.456, 17.75], [2.081, 7.17, 18.805], [0.977, 0.684, 15.078], [9.916, 1.839, 21.264], [7.962, 9.091, 17.771], [7.656, 9.882, 12.911], [8.66, 2.799, 17.366], [5.891, 5.252, 15.392], [0.45, 8.824, 17.069], [7.424, 7.788, 14.974], [2.344, 3.224, 15.007], [4.488, 10.463, 16.52], [4.51, 0.74, 18.221], [5.69, 4.245, 17.01], [7.944, 2.04, 12.64]]}, "structure_after_r2SCAN": {"cell_angstrom": [10.5, 10.5, 30.0], "elements": "O O Si Si Si O O O Si O O Si O O Si O Si O Si Si O O O O O Si O Si O O O O Si O Si Si O O Si O O O O Si O O O O O O Si O O Si O O O O O O Si O Si O Si Si O O O Si Si O O O O O O O Hf O O Hf O Hf O Hf Hf O Hf O Hf Hf O O Hf O O O Hf O O O O O O Hf O O Hf O O Hf O O Hf O Hf O Hf O Hf Hf Hf O Hf O Hf O O O Hf O O O O O O O O O Hf O O Hf O O O Lu Ta O O O O Ta Ta Ta O O O O O Lu O O O O Ta O Ta O", "tags": "11100011100110011011101000011110000000100010011110101111001111101011100022111121112122111221121122212221122111211111211112212211121212112211111211111111111111111111111111", "positions_angstrom": [[3.687, 0.619, 10.362], [0.044, 9.791, 12.38], [2.399, 7.777, 10.376], [5.177, 0.056, 6.963], [10.236, 8.836, 7.349], [8.065, 0.122, 8.662], [9.01, 2.425, 14.804], [2.316, 9.12, 9.469], [7.518, 0.775, 11.97], [1.141, 4.42, 7.742], [4.697, 5.555, 5.782], [9.776, 1.152, 15.369], [9.063, 0.633, 10.921], [2.021, 5.082, 5.378], [1.091, 3.98, 6.176], [1.86, 8.053, 11.876], [9.315, 5.549, 15.913], [6.965, 6.523, 6.926], [8.916, 9.851, 9.73], [4.699, 3.951, 9.306], [1.56, 6.542, 9.669], [5.476, 10.496, 8.526], [8.22, 6.619, 9.378], [4.266, 1.364, 6.564], [8.49, 2.088, 6.933], [3.159, 6.142, 5.908], [2.283, 10.496, 5.592], [5.155, 0.969, 9.769], [8.564, 5.076, 14.511], [1.048, 0.758, 10.384], [3.959, 7.402, 10.536], [9.384, 10.019, 6.553], [2.674, 8.983, 6.106], [4.204, 9.258, 6.684], [2.622, 1.268, 6.576], [8.585, 3.684, 6.589], [8.774, 4.814, 7.77], [2.877, 6.382, 7.495], [2.333, 0.235, 9.567], [6.706, 0.15, 6.357], [2.934, 7.616, 5.224], [1.292, 8.655, 6.938], [2.469, 10.428, 13.106], [8.154, 0.487, 7.084], [1.854, 2.555, 5.998], [7.944, 8.849, 10.457], [3.157, 4.45, 9.256], [9.61, 1.431, 16.99], [5.939, 3.972, 13.284], [9.471, 7.399, 7.156], [4.634, 4.127, 12.324], [7.084, 4.106, 5.999], [6.346, 6.787, 11.186], [0.107, 0.772, 11.673], [6.3, 0.851, 10.902], [4.96, 8.026, 13.05], [10.009, 3.853, 5.743], [5.543, 4.683, 8.146], [2.9, 9.865, 17.26], [8.809, 7.064, 12.085], [7.852, 7.249, 10.828], [3.531, 3.004, 12.66], [1.499, 9.17, 12.995], [2.164, 1.002, 8.136], [4.874, 6.996, 11.816], [2.068, 5.464, 8.559], [0.489, 1.926, 12.677], [4.981, 2.391, 9.044], [5.231, 4.12, 10.813], [8.352, 6.4, 7.788], [6.032, 5.204, 6.672], [10.206, 9.215, 8.929], [8.958, 3.952, 23.149], [1.452, 10.812, 22.53], [6.694, 4.189, 18.405], [6.346, 0.879, 16.221], [1.745, 10.795, 19.405], [8.93, 10.275, 15.124], [2.894, 9.212, 22.979], [9.611, 7.284, 19.191], [9.424, 4.027, 19.15], [0.192, 0.681, 20.915], [9.536, 9.296, 24.794], [5.407, 4.35, 21.703], [1.482, 2.217, 24.455], [2.663, 2.176, 22.792], [3.228, 2.631, 19.362], [4.653, 6.323, 21.938], [2.288, 1.868, 13.771], [3.711, 3.994, 22.945], [8.269, 2.033, 22.944], [0.672, 7.431, 20.608], [4.175, 7.507, 19.626], [6.393, 5.368, 23.69], [5.488, 0.578, 21.851], [2.39, 8.86, 21.085], [9.348, 7.646, 22.908], [6.795, 8.359, 24.72], [5.52, 7.232, 23.768], [4.143, 1.956, 21.062], [9.463, 10.787, 22.654], [1.087, 4.168, 22.656], [1.563, 9.264, 24.609], [6.463, 2.554, 22.049], [-0.23, 4.266, 16.432], [0.209, 7.538, 24.369], [1.306, 7.428, 22.67], [1.671, 2.389, 20.87], [5.701, 8.035, 20.778], [1.994, 5.804, 20.842], [1.475, 5.643, 24.678], [3.175, 9.243, 19.281], [8.279, 5.583, 17.15], [6.795, 3.404, 15.856], [8.229, 5.708, 19.395], [7.126, 7.483, 19.482], [8.302, 5.856, 22.91], [3.193, 7.666, 15.386], [0.352, 4.049, 20.624], [4.878, 9.908, 20.16], [3.09, 5.9, 18.932], [2.606, 5.789, 22.97], [0.094, 4.0, 24.35], [10.155, 6.86, 15.628], [7.965, 9.155, 23.315], [9.478, 2.035, 24.637], [8.574, 9.025, 19.536], [9.748, 5.741, 21.132], [7.304, 9.701, 21.013], [6.962, 10.949, 23.313], [5.078, 7.53, 14.949], [9.499, 5.826, 24.69], [5.299, 9.176, 16.222], [4.979, 9.004, 22.532], [7.021, 7.506, 22.33], [3.76, 3.809, 17.292], [3.524, 7.379, 24.03], [3.89, 0.636, 23.217], [0.87, 8.499, 14.31], [7.179, 5.149, 21.067], [1.43, 7.743, 16.204], [4.225, 4.343, 19.967], [4.781, 6.185, 17.756], [0.27, 10.885, 24.243], [2.012, 5.827, 16.981], [3.687, 1.332, 15.204], [1.727, 4.189, 18.965], [9.044, 8.431, 13.647], [7.264, 9.726, 16.038], [4.176, 5.676, 12.503], [9.772, 10.891, 19.101], [10.184, 9.169, 20.826], [1.746, 2.162, 17.595], [7.539, 3.514, 14.133], [1.698, 3.942, 16.728], [0.721, 10.95, 17.716], [1.811, 7.631, 18.803], [0.861, 0.966, 15.289], [9.621, 2.364, 21.283], [7.869, 9.436, 17.702], [7.646, 10.01, 12.891], [8.425, 3.231, 17.442], [5.544, 5.662, 15.374], [0.381, 9.269, 17.079], [7.261, 8.125, 14.986], [2.007, 3.542, 14.99], [4.423, 10.964, 16.604], [4.385, 1.384, 18.23], [5.452, 4.673, 16.998], [7.731, 2.214, 12.63]]}, "run_times": ["melt and quench of 2 cells with the learned potential PET-MAD, 64 runs (170 atoms): 3,289 to 6,056 s each on 4 vCPUs (AMD EPYC, Intel Xeon).", "r²SCAN relaxation, 127 runs (170 atoms): 133 to 1,243 s each on 16 vCPUs (AMD EPYC, Intel Xeon).", "HSE06 single point, 4 runs (170 atoms): 658 to 1,104 s each on 16 vCPUs (AMD EPYC, Intel Xeon)."]}